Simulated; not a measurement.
{"formula": "Pd3Tl2S2", "space_group": "R-3m", "property": "shifts of the vibrations at Γ with pressure", "method": {"name": "harmonic modes at Γ, from force constants by perturbation theory in r²SCAN, in cells with 2% less and more volume, with the shape and atoms relaxed", "program": "The DFT code, with our own scripts for the modes and their slopes", "known_error": "In our only test on a metal, Sb, the slope was nearly twice the measured one, while in 14 insulators without moments, half of 62 measured slopes, all under 10 cm⁻¹ per GPa, were met within 0.4."}, "notes": ["A Grüneisen parameter is −d ln ν/d ln V, and a slope is that times the frequency over the bulk modulus, both at zero pressure and 0 K.", "Under 50 cm⁻¹ neither a Grüneisen parameter nor a slope counts as a value, since a small error in the forces can change them much.", "In our tests, two codes' Grüneisen parameters differed by up to 0.15 for lines above 170 cm⁻¹, and mostly by up to 0.4 for those from 90 to 150, and none under 90 was compared. For a line near 90 cm⁻¹ that pressure softens fast, they were −5.9 and −4.4.", "In our tests on 20 non-magnetic metals in r²SCAN, 1.5 times the k-points along each axis changed the highest line's Grüneisen parameter by 3% or less in 18, and by 10 and 14% in the other two.", "The k-points can move a metal's low modes far: in our tests a denser mesh raised one by half in one metal, and made a large imaginary one real in another.", "The vibrations are calculated without spin–orbit coupling, which can shift them with such heavy atoms."], "caution": "Some of these results are doubtful; see the notes after them.", "values": {"highest_mode_slope_cm-1_per_GPa": 4.1, "highest_mode_gruneisen_parameter": 0.73, "least_gruneisen_parameter_of_modes_from_50_cm-1": 0.2, "modes": [{"frequency_cm-1": 48, "symmetry": "A2u", "allowed_in": "infrared", "gruneisen_parameter": null, "slope_cm-1_per_GPa": null, "kinetic_energy_and_motion": "Tl 86%"}, {"frequency_cm-1": 52, "symmetry": "Eu", "allowed_in": "infrared", "gruneisen_parameter": 1.8, "slope_cm-1_per_GPa": 1.5, "kinetic_energy_and_motion": "Tl 87%"}, {"frequency_cm-1": 70, "symmetry": "A1u", "allowed_in": "neither Raman nor infrared", "gruneisen_parameter": 2.7, "slope_cm-1_per_GPa": 3.1, "kinetic_energy_and_motion": "Pd 100%"}, {"frequency_cm-1": 86, "symmetry": "Eu", "allowed_in": "infrared", "gruneisen_parameter": 2.5, "slope_cm-1_per_GPa": 3.4, "kinetic_energy_and_motion": "Tl 52%, Pd 38%"}, {"frequency_cm-1": 99, "symmetry": "Eu", "allowed_in": "infrared", "gruneisen_parameter": 1.4, "slope_cm-1_per_GPa": 2.3, "kinetic_energy_and_motion": "Pd 88%"}, {"frequency_cm-1": 115, "symmetry": "A2u", "allowed_in": "infrared", "gruneisen_parameter": 2.3, "slope_cm-1_per_GPa": 4.3, "kinetic_energy_and_motion": "Tl 58%, Pd 32%"}, {"frequency_cm-1": 146, "symmetry": "Eu", "allowed_in": "infrared", "gruneisen_parameter": 2.0, "slope_cm-1_per_GPa": 4.9, "kinetic_energy_and_motion": "Pd 86%"}, {"frequency_cm-1": 185, "symmetry": "A2u", "allowed_in": "infrared", "gruneisen_parameter": 1.88, "slope_cm-1_per_GPa": 5.7, "kinetic_energy_and_motion": "Pd 85%"}, {"frequency_cm-1": 252, "symmetry": "Eg", "allowed_in": "Raman", "gruneisen_parameter": 0.2, "slope_cm-1_per_GPa": 0.8, "kinetic_energy_and_motion": "S 100%; stretches Pd–S"}, {"frequency_cm-1": 280, "symmetry": "Eu", "allowed_in": "infrared", "gruneisen_parameter": 0.38, "slope_cm-1_per_GPa": 1.7, "kinetic_energy_and_motion": "S 64%, Pd 36%; stretches Pd–S"}, {"frequency_cm-1": 313, "symmetry": "A2u", "allowed_in": "infrared", "gruneisen_parameter": 0.94, "slope_cm-1_per_GPa": 4.8, "kinetic_energy_and_motion": "S 71%, Pd 29%; stretches Pd–S"}, {"frequency_cm-1": 343, "symmetry": "A1g", "allowed_in": "Raman", "gruneisen_parameter": 0.73, "slope_cm-1_per_GPa": 4.1, "kinetic_energy_and_motion": "S 100%; stretches Pd–S"}], "bulk_modulus_GPa": 61, "percent_change_of_axes_for_1_percent_of_volume": {"a": 0.33, "c": 0.34}}, "structure": {"cell": {"a": 5.887, "c": 14.14}, "sites": [["Pd", "9d", 0.5, 0, 0.5], ["Tl", "3a", 0, 0, 0], ["Tl", "3b", 0, 0, 0.5], ["S", "6c", 0, 0, 0.2802]], "relaxed_in": "r²SCAN", "starting_structure": "a calculated one from the Materials Project"}, "ground_state": {"method": "r²SCAN", "program": "dft", "energy_above_hull_meV_per_atom": 0, "magnetic_order": "none"}, "notes_on_the_results": {"notes": ["If it's really a metal, free electrons largely hide the infrared lines.", "A separate calculation of its harmonic spectrum, by frozen waves, found no imaginary mode at its own wavevectors."]}, "run_times": {"this_property": ["r²SCAN relaxation in a fixed cell, 7 runs (7 atoms, 676 k-points): from 4 s (1 step) to 19 s (3 steps) on 16 vCPUs, summing to 71 s.", "r²SCAN DFPT Γ-point phonons with their ground state, 3 runs (7 atoms, 676 k-points): 5.1 to 22 min each on 16 vCPUs, summing to 40 min.", "Together these used 11 vCPU-hours."]}}